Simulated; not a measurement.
{"formula": "La2Ni3GaGe4", "space_group": "P-4m2", "property": "orbital make-up of the electronic states", "method": {"name": "r²SCAN, with Löwdin's projections of the states", "program": "our DFT code", "known_error": "In our tests on 61 crystals, our DFT code and VASP agreed within 0.05 eV on a centre and 1 point on a share nine times in ten, but another choice of orbitals often changes a share by 10 to 60% of itself, and typically moves a centre by 0.1 eV, or by 0.3 for an early metal's d and 0.7 for a metal's p."}, "notes": ["Our DFT code projects the states on free atoms' orbitals, made orthogonal by Löwdin's method, and our own script averages over energy, so counts and shares are approximate.", "A shell's centre is the mean energy of the middle 80% of its filled states, over all its element's atoms, and its marks are the means around their 10% and 90% points. Its count includes its share of the bonds, so a formally empty shell has one too.", "Energies are from the Fermi level, and states are counted down to −12 eV, or −17 for La 5d, Ga 4s, Ga 4p, Ge 4s and Ge 4p. A shell may have gaps between its marks, so its centre is a mean and needn't be a level. Weight in a distant band can pull a mark far out, and the centre too.", "Densities of states are of both spins, and are converged to about 5%, except beside narrow peaks and in dips. Those at the Fermi level are averaged over about 0.1 eV, so beside a steep edge they take in its tail.", "The rest of the states lies in shells that aren't named, such as most elements' outer s, or in no orbital, as between the atoms. Most metals' empty p shells aren't projected on, so their neighbours' counts and shares take in part of that weight.", "The d shell of La is wide enough to take in part of the neighbours' states, so its weight in the filled states and at the Fermi level can be too high.", "The f shell of La is empty in the free atom, so its count is mixed in from other states, and its weight in the filled states and at the Fermi level depends much on the projection."], "values": {"filled_shells": {"La 5d": {"electrons_per_atom": 2.3, "centre_eV": -2.88, "lower_mark_eV": -8.6, "upper_mark_eV": -0.5}, "La 4f": {"electrons_per_atom": 0.2, "centre_eV": -1.84, "lower_mark_eV": -5.4, "upper_mark_eV": -0.3}, "Ni 3d": {"electrons_per_atom": 8.9, "centre_eV": -1.97, "lower_mark_eV": -3.3, "upper_mark_eV": -0.9}, "Ga 4s": {"electrons_per_atom": 1.0, "centre_eV": -7.5, "lower_mark_eV": -10.7, "upper_mark_eV": -3.2}, "Ga 4p": {"electrons_per_atom": 2.1, "centre_eV": -4.46, "lower_mark_eV": -9.5, "upper_mark_eV": -1.1}, "Ge 4s": {"electrons_per_atom": 1.3, "centre_eV": -8.92, "lower_mark_eV": -10.8, "upper_mark_eV": -4.2}, "Ge 4p": {"electrons_per_atom": 2.9, "centre_eV": -3.32, "lower_mark_eV": -7.0, "upper_mark_eV": -0.9}}, "states_at_the_fermi_level_per_eV_per_atom": 0.43, "mean_states_per_eV_per_atom_in_ranges_from_the_fermi_level": {"−1.5 to 0 eV": 0.86, "−0.3 to 0 eV": 0.42, "0 to 0.3 eV": 0.42, "0 to 1.5 eV": 0.32}, "shares_at_the_fermi_level_percent": {"Ni 3d": 35, "Ge 4p": 24, "La 5d": 22, "Ge 4s": 4, "La 4f": 4, "Ga 4p": 3, "Ga 4s": 1, "the rest": 6}, "states_at_the_fermi_level_per_eV_per_atom_of_its_element": {"La 5d": 0.48, "La 4f": 0.091, "Ni 3d": 0.5, "Ga 4s": 0.051, "Ga 4p": 0.13, "Ge 4s": 0.046, "Ge 4p": 0.26}}, "structure": {"cell": {"a": 4.2, "c": 10.01}, "sites": [["La", "2g", 0, 0.5, 0.258], ["Ni", "1a", 0, 0, 0], ["Ni", "2g", 0, 0.5, 0.6171], ["Ga", "1b", 0.5, 0.5, 0], ["Ge", "1c", 0.5, 0.5, 0.5], ["Ge", "1d", 0, 0, 0.5], ["Ge", "2g", 0, 0.5, 0.8571]], "relaxed_in": "r²SCAN", "starting_structure": "a calculated one from the Alexandria database"}, "ground_state": {"method": "r²SCAN", "program": "our DFT code", "energy_above_hull_meV_per_atom": 36, "magnetic_order": "none"}, "notes_on_the_results": {"notes": ["Within 1.5 eV of the Fermi level the density of states, per eV and atom and averaged over about 0.1 eV, is highest (1.50) at −1.35 eV. It stays above half of that from −2.23 to −0.73 eV, which reaches beyond those 1.5 eV. Within 1.5 eV of the Fermi level it is lowest (0.23) at +0.90 eV."]}, "run_times": {"this_property": ["Our DFT code, r²SCAN single point with density of states (10 atoms, 324 k-points, 1,792-point k-mesh for the density of states): 30 s on 16 vCPUs (AMD EPYC)."]}}